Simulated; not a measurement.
{"material": "amorphous SiO₂/largely crystalline HfO₂ with an oxide layer of 75% Th and 25% Ge", "family": "dipole layers between amorphous silica and largely crystalline hafnia", "design": {"dopant": "Ge", "codopant": "Th", "share": 75}, "added_cations_1e14_per_cm2": {"Ge": 1.81, "Th": 5.44}, "method": "Learned potentials made this structure. NEP89 quenched the two films, and PET-MAD relaxed them, and then, with every mass set to 25 u, melted the middle of the stack at 5000 K, held it at 3200 K for 4.5 ps, cooled it to 1400 K in 9 ps and then to 100 K, and relaxed it. r²SCAN at 500 eV (PAW, Γ point, dipole correction) then relaxed it for up to 12 steps, towards 0.12 eV/Å. Atoms tagged 0 stayed where the potentials put them, and those tagged 2 moved as one body. The undoped stacks' and crystalline oxides' values were calculated beforehand in the DFT code, with the same PAW files. A threshold shift is the vacuum step of a blank, which is the same stack with a layer of HfO₂, less this stack's.", "check_against_measurements": "This method missed its check: for six elements, differences between mean shifts were 0.32 V off, where 0.25 was allowed and predicting no change gives 0.44. That supports a large change's direction, and not its size. The other quantities are unchecked. No measured shift was compared for Ge. No measured shift was compared for Th.", "limits": "There is no silicon channel, gate metal or fixed charge, and the layer was put at the interface by hand. The potentials have no explicit long-range electrostatics. PET-MAD's energies favour large dipoles more than r²SCAN's do, so it probably exaggerates differences between layers. The slab's free faces can set its gap. The melt's height is fixed by an assumed volume for each oxide, which the added thickness mostly repeats.", "note": "This is one small glass. Its step scatters from glass to glass by 0.6 to 1.2 V, depending on the layer, so only the mean of many is a prediction. A state's shares are as the DFT code divides it among the atoms, and another division would give other shares.", "zero_of_the_shifts": "The blank only adds HfO₂ to HfO₂, which should shift nothing, yet its vacuum step lies 0.26 ± 0.05 V from that of the stack with no layer, for an unknown cause. So the zero of these shifts is unsure by about that much, and those from the blank were mostly more negative than the measured ones.", "threshold_shift_of_all_cells_V": {"mean": -0.305, "standard_error": 0.062, "cells": 126, "mean_from_the_stack_with_no_layer": -0.036}, "r2SCAN": {"vacuum_step_hafnia_less_silica_eV": -2.051, "slab_gap_eV": 4.167, "highest_filled_state_shares": {"Si": 0.0, "O": 0.95, "Hf": 0.03, "Th": 0.01, "Ge": 0.0}, "lowest_empty_state_shares": {"Si": 0.0, "O": 0.41, "Hf": 0.55, "Th": 0.0, "Ge": 0.04}, "threshold_shift_V": -0.254, "largest_force_left_eV_per_angstrom": 0.102, "dopants": {"Ge": {"effective_coordination_number": 4.23, "oxygen_bond_angstrom": 1.786, "share_of_its_oxygens_on_Si": 0.33, "share_of_its_oxygens_on_Hf": 0.56}, "Th": {"effective_coordination_number": 5.97, "oxygen_bond_angstrom": 2.353, "share_of_its_oxygens_on_Si": 0.59, "share_of_its_oxygens_on_Hf": 0.55}}, "Si_O_Si_bridges": 34, "oxygens_on_one_Si": 28, "O_O_bonds": 0}, "structure_from_the_learned_potentials": {"cell_angstrom": [10.5, 10.5, 30.0], "elements": "Si O Si Si Si O O Si O O Si O O O O O Si O Si O O O O Si O Si Si O O O O Si O O O Si Si Si O O O Si Si Si Si O Si O O O O O O Si O O Si O O O O O O O O O Si O O Si O O Hf Hf O O O O Hf O Hf O O O O O O O Hf O O O O Hf Hf O O O Hf Hf O O Hf Hf O O O Hf O O O O O O O Hf Hf O Hf O O O O O O O O Hf O Hf O Hf Hf O O Hf O Hf O Hf O Hf Hf O O O O O O O Th Th O O Th O O O Ge O Th O Th O Th O Ge O", "tags": "000101000001100001110101011000110100001110110110101011000011010011101011212221211122111211212222122122212211221122212211112211121211211221221111111111111111111111111111", "positions_angstrom": [[4.517, 4.554, 6.34], [3.075, 4.313, 7.033], [4.161, 9.939, 6.357], [9.105, 7.798, 12.503], [8.043, 7.101, 6.423], [4.242, 0.818, 10.37], [4.951, 3.144, 5.683], [3.866, 0.668, 8.838], [1.1, 3.578, 8.7], [8.564, 9.489, 8.788], [5.426, 1.963, 6.7], [9.235, 0.485, 10.797], [4.918, 0.323, 12.796], [9.339, 2.092, 8.428], [1.422, 2.11, 6.593], [8.844, 5.83, 5.826], [1.598, 0.598, 7.173], [6.931, 9.874, 14.023], [3.665, 0.886, 11.886], [8.459, 8.425, 11.153], [9.036, 8.365, 6.484], [3.165, 6.503, 11.026], [6.899, 2.22, 7.266], [0.562, 5.842, 13.547], [2.257, 0.732, 8.652], [4.727, 6.915, 10.96], [9.333, 9.475, 10.224], [7.51, 6.721, 7.92], [4.508, 1.939, 8.054], [8.569, 0.456, 6.531], [1.927, 8.11, 18.674], [2.202, 6.926, 17.51], [5.689, 4.797, 7.447], [9.932, 5.524, 14.662], [2.621, 10.382, 6.138], [6.006, 6.187, 8.219], [9.541, 4.578, 6.542], [8.461, 1.982, 7.047], [2.418, 10.358, 12.005], [5.616, 6.221, 9.788], [5.567, 6.737, 12.358], [9.264, 9.726, 7.321], [6.145, 0.563, 17.595], [3.154, 7.068, 14.698], [1.624, 3.633, 7.147], [3.214, 2.365, 12.32], [6.982, 8.957, 15.397], [5.227, 0.574, 5.885], [4.584, 8.564, 11.09], [0.638, 4.596, 6.282], [5.88, 7.842, 14.894], [5.017, 7.252, 7.498], [0.348, 8.904, 10.277], [0.866, 0.188, 16.565], [9.304, 4.631, 8.175], [4.519, 5.859, 5.349], [5.155, 7.275, 5.872], [0.322, 10.137, 7.366], [8.016, 7.024, 13.329], [3.91, 5.66, 14.461], [6.736, 7.377, 5.488], [10.401, 6.742, 12.29], [4.384, 8.617, 5.45], [4.37, 9.854, 7.996], [1.316, 4.476, 13.214], [9.764, 3.176, 10.656], [9.256, 1.897, 11.583], [8.979, 3.137, 6.025], [0.871, 10.451, 14.939], [10.008, 3.449, 9.06], [7.855, 2.177, 12.305], [10.358, 1.59, 12.827], [3.753, 2.925, 23.131], [2.102, 6.715, 20.492], [8.996, 1.514, 22.646], [3.755, 1.552, 24.605], [2.006, 4.043, 22.829], [3.719, 5.578, 20.817], [0.254, 2.928, 23.126], [4.185, 2.054, 14.987], [5.574, 1.483, 20.5], [0.429, 5.433, 20.228], [5.502, 1.514, 22.645], [3.751, 6.812, 24.576], [7.126, 5.681, 16.504], [9.25, 0.043, 20.292], [7.236, 7.531, 20.887], [2.008, 9.299, 22.817], [5.317, 7.047, 20.289], [8.875, 1.077, 14.899], [7.254, 4.373, 24.65], [1.545, 0.03, 19.604], [3.75, 4.37, 24.651], [0.257, 8.182, 23.097], [5.502, 5.52, 24.215], [9.002, 4.04, 22.834], [0.829, 6.46, 16.9], [3.759, 9.608, 24.635], [9.006, 0.258, 24.223], [3.45, 9.688, 18.761], [5.501, 4.04, 22.839], [0.256, 4.373, 24.644], [7.256, 8.179, 23.101], [3.991, 4.227, 19.271], [0.253, 6.812, 24.569], [5.499, 6.767, 22.623], [4.869, 8.345, 18.821], [10.424, 9.349, 19.318], [5.511, 9.297, 22.82], [2.006, 6.772, 22.619], [0.266, 7.971, 20.932], [2.417, 10.454, 17.015], [7.251, 1.554, 24.607], [0.258, 9.61, 24.635], [0.255, 1.554, 24.596], [0.006, 3.852, 18.989], [3.758, 8.18, 23.099], [7.251, 6.813, 24.578], [3.093, 2.109, 16.613], [9.759, 4.184, 17.126], [1.968, 3.062, 19.081], [9.001, 2.521, 19.05], [8.998, 6.769, 22.62], [7.26, 9.609, 24.64], [5.646, 5.484, 19.077], [5.617, 2.957, 19.243], [0.154, 2.527, 20.95], [2.005, 5.52, 24.208], [3.862, 0.377, 20.35], [7.251, 2.926, 23.132], [8.608, 5.156, 19.213], [5.397, 8.816, 13.008], [9.003, 5.52, 24.21], [3.571, 8.108, 20.978], [3.804, 2.81, 20.982], [5.508, 0.258, 24.224], [2.009, 1.516, 22.644], [9.054, 6.64, 20.465], [9.006, 9.297, 22.818], [2.009, 0.258, 24.221], [2.033, 3.341, 15.35], [2.132, 1.653, 20.555], [3.346, 3.633, 13.817], [4.053, 3.633, 17.341], [6.454, 9.771, 16.678], [8.43, 8.378, 15.701], [2.731, 5.81, 18.549], [9.952, 9.096, 13.133], [3.597, 8.328, 13.743], [6.617, 0.427, 19.145], [1.959, 8.305, 11.692], [10.206, 3.188, 15.09], [10.341, 9.761, 17.369], [9.218, 7.765, 18.833], [9.173, 6.642, 16.778], [6.713, 1.846, 16.77], [4.517, 0.722, 17.725], [7.388, 2.384, 21.088], [8.981, 1.7, 20.664], [7.842, 3.632, 14.916], [6.593, 1.84, 14.163], [5.425, 3.762, 13.495], [6.496, 5.583, 14.228], [3.138, 7.442, 16.29], [7.157, 3.875, 17.86], [1.629, 6.988, 14.054], [9.98, 0.171, 13.906], [0.726, 1.795, 16.819]]}, "structure_after_r2SCAN": {"cell_angstrom": [10.5, 10.5, 30.0], "elements": "Si O Si Si Si O O Si O O Si O O O O O Si O Si O O O O Si O Si Si O O O O Si O O O Si Si Si O O O Si Si Si Si O Si O O O O O O Si O O Si O O O O O O O O O Si O O Si O O Hf Hf O O O O Hf O Hf O O O O O O O Hf O O O O Hf Hf O O O Hf Hf O O Hf Hf O O O Hf O O O O O O O Hf Hf O Hf O O O O O O O O Hf O Hf O Hf Hf O O Hf O Hf O Hf O Hf Hf O O O O O O O Th Th O O Th O O O Ge O Th O Th O Th O Ge O", "tags": "000101000001100001110101011000110100001110110110101011000011010011101011212221211122111211212222122122212211221122212211112211121211211221221111111111111111111111111111", "positions_angstrom": [[4.517, 4.554, 6.34], [3.075, 4.313, 7.033], [4.161, 9.939, 6.357], [9.242, 7.853, 12.535], [8.043, 7.101, 6.423], [4.269, 0.84, 10.356], [4.951, 3.144, 5.683], [3.866, 0.668, 8.838], [1.1, 3.578, 8.7], [8.564, 9.489, 8.788], [5.426, 1.963, 6.7], [9.163, 0.506, 10.807], [4.964, 0.44, 12.785], [9.339, 2.092, 8.428], [1.422, 2.11, 6.593], [8.844, 5.83, 5.826], [1.598, 0.598, 7.173], [7.081, 10.011, 13.838], [3.708, 0.986, 11.875], [8.495, 8.434, 11.217], [9.036, 8.365, 6.484], [3.3, 6.607, 11.086], [6.899, 2.22, 7.266], [0.791, 5.902, 13.423], [2.257, 0.732, 8.652], [4.86, 7.0, 10.961], [9.32, 9.5, 10.234], [7.51, 6.721, 7.92], [4.508, 1.939, 8.054], [8.569, 0.456, 6.531], [2.103, 8.212, 18.613], [2.394, 7.035, 17.452], [5.689, 4.797, 7.447], [10.22, 5.492, 14.557], [2.621, 10.382, 6.138], [6.006, 6.187, 8.219], [9.541, 4.578, 6.542], [8.461, 1.982, 7.047], [2.459, 10.467, 12.009], [5.668, 6.22, 9.791], [5.769, 6.87, 12.33], [9.264, 9.726, 7.321], [6.225, 0.806, 17.509], [3.266, 7.219, 14.633], [1.624, 3.633, 7.147], [3.327, 2.488, 12.264], [7.064, 9.207, 15.28], [5.227, 0.574, 5.885], [4.748, 8.654, 11.007], [0.638, 4.596, 6.282], [6.03, 8.023, 14.819], [5.017, 7.252, 7.498], [0.346, 8.974, 10.266], [1.064, 0.226, 16.472], [9.304, 4.631, 8.175], [4.519, 5.859, 5.349], [5.155, 7.275, 5.872], [0.322, 10.137, 7.366], [8.3, 7.088, 13.549], [4.025, 5.808, 14.429], [6.736, 7.377, 5.488], [10.528, 6.809, 12.228], [4.384, 8.617, 5.45], [4.37, 9.854, 7.996], [1.674, 4.678, 12.96], [9.761, 3.2, 10.65], [9.262, 1.925, 11.578], [8.979, 3.137, 6.025], [1.019, 10.538, 14.848], [10.008, 3.449, 9.06], [7.893, 2.253, 12.333], [10.42, 1.63, 12.759], [3.947, 2.993, 23.042], [2.312, 6.808, 20.407], [9.19, 1.582, 22.557], [3.949, 1.621, 24.516], [2.2, 4.111, 22.74], [3.936, 5.673, 20.743], [0.448, 2.996, 23.038], [4.271, 2.175, 14.956], [5.742, 1.596, 20.392], [0.663, 5.543, 20.154], [5.696, 1.582, 22.556], [3.945, 6.881, 24.487], [7.469, 5.953, 16.448], [9.423, 0.07, 20.181], [7.432, 7.631, 20.796], [2.202, 9.368, 22.728], [5.517, 7.17, 20.173], [8.989, 1.157, 14.88], [7.448, 4.441, 24.561], [1.692, 0.121, 19.503], [3.944, 4.439, 24.562], [0.451, 8.251, 23.008], [5.696, 5.589, 24.126], [9.196, 4.108, 22.746], [1.032, 6.492, 16.887], [3.953, 9.677, 24.546], [9.2, 0.326, 24.134], [3.618, 9.812, 18.684], [5.695, 4.109, 22.75], [0.45, 4.441, 24.555], [7.45, 8.248, 23.012], [4.19, 4.332, 19.189], [0.447, 6.881, 24.48], [5.693, 6.836, 22.534], [5.051, 8.485, 18.725], [10.611, 9.372, 19.216], [5.705, 9.366, 22.731], [2.2, 6.841, 22.53], [0.458, 8.066, 20.851], [2.618, 10.544, 16.907], [7.445, 1.623, 24.518], [0.452, 9.678, 24.546], [0.449, 1.622, 24.507], [0.155, 3.946, 18.965], [3.952, 8.248, 23.01], [7.445, 6.881, 24.489], [3.174, 2.275, 16.568], [9.85, 4.35, 17.14], [2.143, 3.145, 18.977], [9.211, 2.524, 18.92], [9.192, 6.837, 22.531], [7.454, 9.678, 24.552], [5.842, 5.63, 18.954], [5.833, 3.116, 19.184], [0.326, 2.601, 20.863], [2.199, 5.589, 24.119], [4.02, 0.467, 20.294], [7.445, 2.995, 23.043], [8.762, 5.02, 19.498], [5.502, 8.971, 12.915], [9.197, 5.589, 24.121], [3.772, 8.206, 20.896], [3.983, 2.896, 20.892], [5.702, 0.327, 24.135], [2.203, 1.584, 22.555], [9.248, 6.693, 20.385], [9.2, 9.366, 22.729], [2.203, 0.327, 24.132], [2.079, 3.452, 15.26], [2.312, 1.737, 20.456], [3.438, 3.769, 13.747], [4.18, 3.797, 17.251], [6.359, 10.135, 16.395], [8.526, 8.817, 15.727], [2.998, 5.967, 18.491], [10.086, 9.153, 13.128], [3.715, 8.441, 13.654], [6.758, 0.53, 19.015], [2.05, 8.414, 11.607], [10.235, 3.226, 15.147], [10.61, 9.686, 17.234], [9.455, 7.713, 18.684], [9.46, 6.981, 16.42], [6.831, 2.105, 16.757], [4.613, 0.987, 17.757], [7.577, 2.408, 21.002], [9.162, 1.739, 20.535], [7.929, 3.763, 14.931], [6.633, 1.955, 14.179], [5.531, 3.893, 13.495], [6.564, 5.722, 14.241], [3.276, 7.608, 16.221], [7.399, 4.107, 17.823], [1.723, 7.125, 14.029], [10.087, 0.247, 13.87], [0.841, 1.818, 16.772]]}, "run_times": ["melt and quench of 2 cells with the learned potential PET-MAD, 64 runs (168 atoms): 3,576 to 6,918 s each on 4 vCPUs (AMD EPYC, Intel Xeon).", "r²SCAN relaxation, 127 runs (168 atoms): 183 to 1,219 s each on 16 vCPUs (AMD EPYC, Intel Xeon).", "HSE06 single point, 4 runs (168 atoms): 518 to 1,259 s each on 16 vCPUs (AMD EPYC, Intel Xeon)."]}